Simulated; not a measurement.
{"material": "amorphous Ti₀.₇B₀.₃O₁.₅₉N₀.₁₈ on GaN", "family": "amorphous insulators on GaN and silicon carbide", "design": {"channel": "GaN", "host": "Ti", "guest": "B", "share": 0.3, "nitrogen": 0.1}, "what": "one cell of amorphous Ti₀.₇B₀.₃O₁.₅₉N₀.₁₈", "formula": "Ti28B12N6O65", "method": "Quenched from the melt with the learned potential PET-MAD, which also gave the vibrations, and relaxed with its cell in r²SCAN (our DFT code). The gap with vibrations is from one snapshot, so its difference from the gap at rest is noisy. A gap is at Γ. It passes over one filled level for every 20 anions, and up to as many empty ones that are spread over fewer than ten atoms. The optical permittivity is from r²SCAN in VASP.", "check_against_measurements": {"summary": "Barriers for holes were compared with 18 photoemission values from three groups, mostly of simple oxides on GaN. A change of insulator within one group's values was 0.63 eV off, against 1.03 eV for predicting no change, but among the metal oxides alone it was hardly better than predicting no change. Barriers for electrons failed the same check (1.6 eV off, no better than no change), and oxynitrides, the interface's own dipole and the other properties are unchecked.", "properties": {"barrier for holes": {"bar": "missed, with an error in a change of 0.63 eV, where 0.5 was allowed and predicting no change gives 1.03", "least_change_taken_as_resolved": "0.65 eV"}}, "failed": {"barrier for electrons": "an error in a change of 1.63 eV, against a bar of 0.50 and 1.60 for predicting no change"}}, "known_limit": "Against 12 measured cases on GaN and SiC, ten of this method's conduction edges were within about 0.8 eV, as often high as low. MgO's was about 3 eV too low, and that of an oxide of Al and Ti 1.5 eV too high. So a change in the barrier for electrons between insulators was no better than predicting none.", "caveats": ["By our own rule, a cell is partly crystallised if its cations' strongest Bragg peak is over half a perfect crystal's. Glassy ones have 0.15 to 0.4 of it, and some lie between.", "The hybrid's gaps of these glasses can miss those of real films by about 2 eV either way. Silica's is 9.9 eV against a measured 8.9 (Afanas'ev and Stesmans, 2000), and MgO's barriers on GaN are 2.3 eV for holes and 0.1 for electrons, against a measured 1.2 and 2.8 (Supardan and colleagues, 2019)."], "quench_ps": 15.3, "partly_crystallised": false, "gap_ev": {"r2scan": 3.017, "hse06": 4.039, "dielectric_dependent_pbe0": 4.603, "dielectric_dependent_pbe0_with_vibrations": 4.394}, "cations": {"B": {"anions_around": 3.083, "median_bond_angstrom": 1.378}, "Ti": {"anions_around": 5.357, "median_bond_angstrom": 1.931}}, "largest_force_left_ev_angstrom": 0.041, "structure_from_learned_potential": {"lattice_angstrom": [[11.165, 0.0, 0.0], [0.0, 11.165, 0.0], [0.0, 0.0, 11.165]], "sites_fractional": [["O", 0.4764, 0.6922, 0.0542], ["O", 0.9894, 0.9595, 0.9606], ["O", 0.4729, 0.4798, 0.197], ["Ti", 0.7208, 0.6798, 0.8028], ["O", 0.3903, 0.9941, 0.213], ["Ti", 0.5924, 0.3657, 0.1306], ["Ti", 0.9923, 0.6757, 0.3813], ["O", 0.0907, 0.9912, 0.571], ["Ti", 0.4544, 0.1817, 0.4652], ["O", 0.2941, 0.1423, 0.4759], ["O", 0.4431, 0.762, 0.3362], ["O", 0.83, 0.07, 0.8649], ["N", 0.7421, 0.4219, 0.1732], ["N", 0.9863, 0.6522, 0.8737], ["O", 0.9326, 0.6222, 0.0884], ["Ti", 0.7713, 0.2344, 0.8902], ["B", 0.0357, 0.9486, 0.6713], ["Ti", 0.355, 0.9837, 0.8257], ["O", 0.1368, 0.5815, 0.7256], ["Ti", 0.1432, 0.5937, 0.8964], ["O", 0.2757, 0.5664, 0.1665], ["B", 0.217, 0.8374, 0.994], ["B", 0.7514, 0.1588, 0.3903], ["Ti", 0.5023, 0.8255, 0.6893], ["O", 0.5757, 0.8492, 0.1446], ["O", 0.238, 0.9131, 0.0902], ["O", 0.4905, 0.0079, 0.4376], ["O", 0.5178, 0.4418, 0.9911], ["Ti", 0.6668, 0.9883, 0.8395], ["O", 0.6294, 0.0341, 0.2085], ["O", 0.9941, 0.3318, 0.1822], ["O", 0.4405, 0.3295, 0.397], ["B", 0.8195, 0.3444, 0.6194], ["O", 0.7902, 0.2353, 0.3089], ["N", 0.3609, 0.6531, 0.6197], ["O", 0.3186, 0.5511, 0.4211], ["Ti", 0.2186, 0.5552, 0.5688], ["O", 0.6446, 0.1622, 0.4537], ["B", 0.6173, 0.4712, 0.5482], ["N", 0.7111, 0.3861, 0.5668], ["O", 0.0101, 0.83, 0.6849], ["B", 0.901, 0.6313, 0.9674], ["O", 0.8118, 0.0528, 0.4247], ["O", 0.8278, 0.6354, 0.6855], ["O", 0.4412, 0.3413, 0.8202], ["Ti", 0.861, 0.9289, 0.3101], ["Ti", 0.359, 0.4362, 0.3079], ["B", 0.0545, 0.3488, 0.579], ["B", 0.5347, 0.3812, 0.8861], ["O", 0.5099, 0.9147, 0.8425], ["O", 0.485, 0.2161, 0.6157], ["O", 0.8758, 0.1137, 0.1219], ["Ti", 0.0135, 0.0398, 0.1047], ["O", 0.5381, 0.4604, 0.6468], ["Ti", 0.0855, 0.3539, 0.3221], ["Ti", 0.1133, 0.6138, 0.1625], ["O", 0.1205, 0.4156, 0.4976], ["O", 0.7434, 0.8327, 0.8219], ["O", 0.7944, 0.2606, 0.7078], ["O", 0.1744, 0.3257, 0.8759], ["O", 0.9108, 0.8136, 0.4101], ["O", 0.8532, 0.5989, 0.3331], ["O", 0.5535, 0.7693, 0.5451], ["O", 0.6316, 0.9509, 0.6543], ["Ti", 0.4642, 0.6609, 0.466], ["B", 0.3405, 0.9842, 0.1023], ["O", 0.3323, 0.5654, 0.8915], ["O", 0.1102, 0.4903, 0.0179], ["O", 0.4942, 0.2381, 0.1789], ["O", 0.9357, 0.376, 0.59], ["O", 0.5845, 0.5451, 0.457], ["Ti", 0.3937, 0.5572, 0.0525], ["O", 0.6604, 0.9868, 0.0086], ["B", 0.5713, 0.729, 0.1222], ["Ti", 0.0617, 0.3147, 0.0124], ["O", 0.1183, 0.2588, 0.64], ["O", 0.6547, 0.6572, 0.1672], ["Ti", 0.2743, 0.2899, 0.7641], ["O", 0.004, 0.0277, 0.7586], ["O", 0.1114, 0.166, 0.0611], ["O", 0.6236, 0.1441, 0.8069], ["O", 0.0071, 0.9736, 0.2547], ["Ti", 0.5512, 0.1171, 0.0892], ["O", 0.7805, 0.6147, 0.9444], ["O", 0.3979, 0.0414, 0.0082], ["Ti", 0.4164, 0.5497, 0.733], ["N", 0.6737, 0.2361, 0.0397], ["Ti", 0.5058, 0.908, 0.3013], ["O", 0.2456, 0.8744, 0.882], ["O", 0.5517, 0.6694, 0.7746], ["O", 0.7897, 0.8896, 0.1651], ["O", 0.0682, 0.5231, 0.293], ["O", 0.0691, 0.6447, 0.5277], ["Ti", 0.7937, 0.5776, 0.1867], ["Ti", 0.6135, 0.2935, 0.689], ["Ti", 0.988, 0.6729, 0.6978], ["B", 0.9422, 0.0149, 0.8639], ["O", 0.2963, 0.4353, 0.6651], ["B", 0.6791, 0.9367, 0.1284], ["O", 0.6492, 0.373, 0.8413], ["O", 0.2319, 0.3395, 0.2661], ["O", 0.0834, 0.7385, 0.2561], ["O", 0.3661, 0.9089, 0.6775], ["O", 0.1741, 0.7229, 0.0131], ["Ti", 0.651, 0.9872, 0.4943], ["Ti", 0.8345, 0.2726, 0.1482], ["O", 0.2985, 0.1303, 0.778], ["N", 0.9046, 0.3009, 0.9645], ["Ti", 0.142, 0.1369, 0.5189], ["O", 0.6675, 0.8826, 0.3748], ["O", 0.0547, 0.2099, 0.405]]}, "structure_after_r2scan": {"lattice_angstrom": [[10.762, -0.213, -0.016], [-0.213, 11.405, 0.279], [-0.016, 0.279, 11.266]], "sites_fractional": [["O", 0.4968, 0.6798, 0.046], ["O", 0.989, 0.963, 0.9618], ["O", 0.4779, 0.4735, 0.1923], ["Ti", 0.7236, 0.6932, 0.8118], ["O", 0.3919, 0.9973, 0.1961], ["Ti", 0.5836, 0.3518, 0.1329], ["Ti", 0.9914, 0.6692, 0.3768], ["O", 0.09, 0.9936, 0.5682], ["Ti", 0.4656, 0.1878, 0.4593], ["O", 0.2976, 0.1484, 0.4655], ["O", 0.4368, 0.7659, 0.3373], ["O", 0.8326, 0.0759, 0.8621], ["N", 0.7407, 0.4149, 0.1714], ["N", 0.9805, 0.6438, 0.8705], ["O", 0.938, 0.6149, 0.0879], ["Ti", 0.7737, 0.2341, 0.8944], ["B", 0.0338, 0.9431, 0.6674], ["Ti", 0.3462, 0.9877, 0.8176], ["O", 0.1363, 0.5824, 0.7258], ["Ti", 0.1427, 0.5903, 0.894], ["O", 0.286, 0.5758, 0.1697], ["B", 0.2102, 0.8341, 0.9873], ["B", 0.7598, 0.1456, 0.3966], ["Ti", 0.4942, 0.8334, 0.6919], ["O", 0.5728, 0.8435, 0.1432], ["O", 0.2373, 0.9004, 0.0839], ["O", 0.4879, 0.0077, 0.4259], ["O", 0.5008, 0.422, 0.9913], ["Ti", 0.6634, 0.9935, 0.8381], ["O", 0.6328, 0.027, 0.2042], ["O", 0.0002, 0.3274, 0.1824], ["O", 0.4584, 0.3398, 0.3988], ["B", 0.8186, 0.3496, 0.6234], ["O", 0.7997, 0.2232, 0.3118], ["N", 0.3642, 0.6627, 0.6206], ["O", 0.3296, 0.5574, 0.4282], ["Ti", 0.219, 0.5562, 0.5693], ["O", 0.6518, 0.1524, 0.4608], ["B", 0.621, 0.4838, 0.5591], ["N", 0.7076, 0.3922, 0.5718], ["O", 0.012, 0.8245, 0.6771], ["B", 0.8982, 0.6269, 0.9693], ["O", 0.8144, 0.0391, 0.4292], ["O", 0.8168, 0.6438, 0.6875], ["O", 0.443, 0.3247, 0.816], ["Ti", 0.8543, 0.9209, 0.3115], ["Ti", 0.369, 0.4465, 0.3171], ["B", 0.0586, 0.3494, 0.5765], ["B", 0.5307, 0.3696, 0.8895], ["O", 0.5013, 0.9123, 0.8418], ["O", 0.4834, 0.2206, 0.6099], ["O", 0.8652, 0.1188, 0.1127], ["Ti", 0.0025, 0.0409, 0.104], ["O", 0.542, 0.471, 0.6587], ["Ti", 0.0869, 0.3569, 0.3233], ["Ti", 0.118, 0.6158, 0.1606], ["O", 0.1297, 0.4178, 0.4957], ["O", 0.7491, 0.8428, 0.8291], ["O", 0.7926, 0.2672, 0.7146], ["O", 0.1778, 0.3223, 0.8759], ["O", 0.9078, 0.7998, 0.4033], ["O", 0.8537, 0.5833, 0.3317], ["O", 0.5538, 0.8002, 0.5434], ["O", 0.6306, 0.9592, 0.6602], ["Ti", 0.4702, 0.6756, 0.4716], ["B", 0.3355, 0.9811, 0.0896], ["O", 0.3364, 0.5681, 0.8896], ["O", 0.1215, 0.4855, 0.0192], ["O", 0.4942, 0.2213, 0.1931], ["O", 0.939, 0.3806, 0.5905], ["O", 0.5945, 0.5666, 0.472], ["Ti", 0.3972, 0.5527, 0.0512], ["O", 0.6549, 0.9908, 0.007], ["B", 0.5781, 0.7256, 0.1275], ["Ti", 0.0698, 0.3133, 0.0148], ["O", 0.1208, 0.2601, 0.6393], ["O", 0.6579, 0.6599, 0.1891], ["Ti", 0.2705, 0.2885, 0.7592], ["O", 0.9982, 0.0132, 0.7534], ["O", 0.1121, 0.1641, 0.0649], ["O", 0.6155, 0.1441, 0.8078], ["O", 0.0043, 0.9807, 0.2575], ["Ti", 0.5427, 0.1108, 0.0906], ["O", 0.7703, 0.619, 0.9572], ["O", 0.3896, 0.0446, 0.9942], ["Ti", 0.42, 0.5601, 0.7358], ["N", 0.6657, 0.2342, 0.0401], ["Ti", 0.5042, 0.9103, 0.2949], ["O", 0.2296, 0.8797, 0.8754], ["O", 0.5532, 0.6808, 0.7752], ["O", 0.7946, 0.8927, 0.1592], ["O", 0.0722, 0.5199, 0.2914], ["O", 0.0662, 0.6387, 0.5264], ["Ti", 0.7914, 0.5693, 0.1862], ["Ti", 0.6063, 0.2977, 0.6967], ["Ti", 0.9849, 0.6708, 0.6925], ["B", 0.9411, 0.0125, 0.8616], ["O", 0.2966, 0.4421, 0.6703], ["B", 0.6791, 0.9364, 0.1235], ["O", 0.6508, 0.3699, 0.849], ["O", 0.241, 0.3473, 0.2739], ["O", 0.0859, 0.7348, 0.2507], ["O", 0.3573, 0.9157, 0.6732], ["O", 0.174, 0.7176, 0.0061], ["Ti", 0.6433, 0.9724, 0.495], ["Ti", 0.8339, 0.2705, 0.1544], ["O", 0.2876, 0.1295, 0.7643], ["N", 0.9083, 0.3066, 0.9637], ["Ti", 0.1445, 0.1409, 0.5225], ["O", 0.667, 0.8805, 0.3675], ["O", 0.0487, 0.2179, 0.417]]}, "run_times": ["r²SCAN and HSE06 on the channel's crystal in our DFT code (4 atoms): 11 s on 16 vCPUs (Intel Xeon).", "melt, quench and vibrations of the glass with PET-MAD, 6 runs (111 atoms): 938 to 2,331 s each on 4 vCPUs (AMD EPYC, Intel Xeon).", "r²SCAN relaxation of the glass in our DFT code, 6 runs (111 atoms): 244 to 857 s each on 16 vCPUs (AMD EPYC, Intel Xeon).", "levels of the glass in our DFT code, once with HSE06 and twice with dielectric-dependent PBE0, 6 runs (111 atoms): 307 to 549 s each on 16 vCPUs (AMD EPYC, Intel Xeon).", "melt and quench of the insulator on the channel with PET-MAD, 10 runs (295 atoms): 966 to 1,908 s each on 16 vCPUs (AMD EPYC, Intel Xeon).", "r²SCAN relaxation of the stack in our DFT code, 10 runs (385 atoms): 382 to 1,421 s each on 16 vCPUs (AMD EPYC, Intel Xeon)."]}